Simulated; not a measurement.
{"formula": "CsCeFeS3", "space_group": "P2_1/m", "property": "relaxed structure and formation energy", "method": {"name": "r²SCAN+rVV10", "program": "dft", "known_error": "On compounds with a large volume per atom in our tests, it missed measured formation enthalpies by 0.06 eV per atom and volumes by 1.7% on average. Its competing phases and elements may have used any of our builds. Put on one zero, their energies agreed within 0.13 meV per atom in nine of ten, but about one magnetic run in fifty ended in another state."}, "notes": ["A learned potential took the relaxation's first steps, and DFT finished it. No distortion of lower symmetry was looked for, except any that an order of spins or orbitals brings, so the crystal may be unstable against one.", "The hull is built from a list of measured and predicted phases of these elements, in the same method. Most of those were relaxed by a learned potential and then loosely by DFT, which in a few left the potential's cell as it was.", "In our tests the cohesive energies of 22 transition metals missed by 0.4 eV per atom on average, and a compound carries its elements' errors in proportion.", "A label such as S1 counts that element's sites, in the structure's order.", "Our list of phases has no other structure of this formula, so none was compared.", "r²SCAN leaves the 4f electron of trivalent Ce at the Fermi level, which can make an insulator a metal. A partly filled 4f shell has several states in r²SCAN, and a calculation can end in one that is up to 0.1 eV per atom above the lowest.", "Its gap is called direct or indirect in the zone of the magnetic cell, which is twice as large as the crystal's primitive cell and folds its bands.", "r²SCAN's large moments can open a gap in a chalcogenide or pnictide of Fe, Co or Ni that is really a metal, as FeSe is, though a real gap may also be over twice as wide.", "r²SCAN+rVV10 can choose the wrong magnetic order, or give one to a crystal that really has none.", "The moment on Ce is the spin alone, without the orbital moment, which opposes the spin and is usually larger.", "r²SCAN puts the magnetic metals Cr, Fe and Co too low in energy beside many of their compounds, so this crystal's energy above the hull may be too high."], "caution": "Some of these results are doubtful; see the notes after them.", "values": {"formation_energy_eV_per_atom": -1.583, "energy_above_hull_meV_per_atom": 54, "cohesive_energy_eV_per_atom": 4.8, "band_gap_eV": 0.07, "gap_is_direct": false, "least_direct_gap_eV": 0.09, "density_g_per_cm3": 4.0, "volume_Å3_per_atom": 29.41, "magnetic_order": "antiferromagnetic", "kind_of_order_is_decided_in_this_method": true, "net_moment_μB_per_formula_unit": 0.0, "dimensions_of_bonding": 3, "is_polar": false, "nearest_neighbours_Å": {"Fe–S": 2.28, "Ce–S": 2.81, "Cs–S": 3.51}, "neighbours": {"Cs": "7 S at 3.51 to 3.60 Å", "Ce": "6 S (3 at 2.81, 2 at 2.82 and 1 at 2.91 Å) [CeS₆ octahedron, angles 82 to 97°]", "Fe": "4 S (1 at 2.28, 1 at 2.31 and 2 at 2.39 Å) and 2 Fe at 2.76 Å [FeS₄ tetrahedron, angles 106 to 117°]", "S1": "1 Fe at 2.31 Å, 2 Ce at 2.82 Å and 3 Cs (1 at 3.57 and 2 at 3.59 Å)", "S2": "3 Ce at 2.81 Å and 2 Cs at 3.51 Å", "S3": "3 Fe (1 at 2.28 and 2 at 2.39 Å), 1 Ce at 2.91 Å and 2 Cs at 3.60 Å"}, "shortest_distances_of_other_pairs_Å": {"Ce–Fe": 3.51, "Cs–Fe": 3.99}, "lowest_mixture_of_other_formulas": [{"formula": "CsFe2S3", "space_group": "Cmcm", "share_of_atoms": 0.4, "formation_energy_eV_per_atom": -0.954, "structure_is_from": "the Materials Project"}, {"formula": "CsCeS2", "space_group": "P6_3/mmc", "share_of_atoms": 0.4, "formation_energy_eV_per_atom": -2.132, "structure_is_by_analogy": true}, {"formula": "Ce2S3", "space_group": "Pnma", "share_of_atoms": 0.167, "formation_energy_eV_per_atom": -2.417, "structure_is_from": "the Materials Project"}, {"formula": "Fe", "share_of_atoms": 0.033}], "energy_above_that_mixture_meV_per_atom": 54}, "structure": {"cell": {"a": 9.528, "b": 4.076, "c": 9.603, "beta": 108.84}, "sites": [["Cs", "2e", 0.2004, 0.25, 0.2327], ["Ce", "2e", 0.668, 0.25, 0.1529], ["Fe", "2e", 0.0744, 0.25, 0.591], ["S", "2e", 0.1257, 0.25, 0.8434], ["S", "2e", 0.5346, 0.25, 0.8453], ["S", "2e", 0.8257, 0.25, 0.4675]], "relaxed_in": "r²SCAN+rVV10", "before_relaxation": {"source": "a calculated one from the Alexandria database", "space_group": "P2_1/m", "cell": {"a": 9.571, "b": 4.044, "c": 9.702, "beta": 110.8}, "sites": [["Cs", "2e", 0.2064, 0.25, 0.2391], ["Ce", "2e", 0.6731, 0.25, 0.1604], ["Fe", "2e", 0.0685, 0.25, 0.5912], ["S", "2e", 0.1289, 0.25, 0.8438], ["S", "2e", 0.5326, 0.25, 0.852], ["S", "2e", 0.8187, 0.25, 0.4637]]}}, "notes_on_the_results": {"notes": ["Through its 6 S, Ce shares edges with 4 Ce and 2 Fe, and a corner with 1 Fe. Through its 4 S, Fe shares edges with 2 Ce and 2 Fe, and corners with 1 Ce and 2 Fe (Fe–S–Fe 117°). That count leaves out Cs.", "The formation energy is relative to bcc Cs, fcc Ce, ferromagnetic bcc Fe and orthorhombic S₈.", "In its magnetic order, a distortion shifts atoms by up to 0.07 Å, which is averaged out in the structure that is given."]}, "run_times": {"relaxation_and_ground_state": ["The learned potential PET-OMat, first guess at the structure, which DFT may not use (12 atoms): 7 s on 4 vCPUs (AMD EPYC).", "r²SCAN+rVV10 single point (12 atoms, 32 k-points, spin-polarised): 2.6 min on 4 vCPUs (Intel Xeon).", "r²SCAN+rVV10 single point, 24 runs (spin-polarised): from 42 s (24 atoms, 50 k-points, light settings) to 4.2 min (12 atoms, 100 k-points, light settings) on 16 vCPUs, summing to 48 min.", "r²SCAN+rVV10 relaxation (12 atoms, 120 k-points, spin-polarised, 7 steps): 8.3 min on 16 vCPUs (Intel Xeon).", "r²SCAN+rVV10 single point, 14 runs: from 16 s (12 atoms, 100 k-points, light settings) to 2.7 min (24 atoms, 60 k-points, spin-polarised, light settings) on 16 vCPUs, summing to 13 min.", "r²SCAN+rVV10 relaxation, 7 runs (24 atoms, spin-polarised): from 87 s (60 k-points, 5 steps) to 7.8 min (120 k-points, 5 steps) on 16 vCPUs (Intel Xeon), summing to 26 min.", "r²SCAN+rVV10 single point with band energies, 2 runs (24 atoms, 120 k-points, spin-polarised): 2.1 min (bands at 52 k-points) and 3.1 min (bands at 191 k-points) on 16 vCPUs (Intel Xeon).", "Together these used 27 vCPU-hours."]}}